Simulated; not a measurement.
{"formula": "KNaTeO4", "space_group": "P2_1/m", "property": "band gap", "method": {"name": "HSE06, without phonons or spin–orbit coupling, but for the values that name the coupling", "program": "dft", "known_error": "In our tests on crystals other than halides to which it gave 4 to 6 eV, HSE06 missed 14 measured band gaps by 0.4 eV on average, nearly always too narrow, and 28 edges of absorption by as much, either way."}, "notes": ["The change that spin–orbit coupling makes to the gap is from HSE06 made self-consistent with it."], "structure": {"cell": {"a": 6.132, "b": 6.143, "c": 7.096, "beta": 106.95}, "sites": [["K", "2e", 0.2257, 0.25, 0.448], ["Na", "2e", 0.3153, 0.25, 0.9673], ["Te", "2e", 0.7727, 0.25, 0.8348], ["O", "2e", 0.9501, 0.25, 0.6693], ["O", "2e", 0.9667, 0.25, 0.0828], ["O", "4f", 0.4259, 0.5207, 0.2092]], "relaxed_in": "r²SCAN", "starting_structure": "a calculated one from the Alexandria database"}, "values": {"band_gap_eV": 4.6, "gap_type": "direct", "valence_top_at": "Γ", "conduction_bottom_at": "Γ", "least_direct_gap_eV": 4.6, "band_gap_with_spin_orbit_eV": 4.61, "least_direct_gap_with_spin_orbit_eV": 4.61}, "ground_state": {"method": "r²SCAN", "program": "dft", "energy_above_hull_meV_per_atom": 103, "band_gap_eV": 3.44, "band_gap_with_spin_orbit_eV": 3.44, "magnetic_order": "none"}, "run_times": {"this_property": ["HSE06 single point with band energies, 2 runs (14 atoms): 5 s (20 k-points, bands at 1 k-point) and 7 s (3×3×3 k-mesh, bands at 8 k-points) on 16 vCPUs (AMD EPYC).", "HSE06+SOC single point with band energies (14 atoms, 20 k-points, bands at 1 k-point): 30 s on 16 vCPUs (AMD EPYC).", "Together these used 11 vCPU-minutes."]}}